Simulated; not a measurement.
{"formula": "ZnBe3Se4", "space_group": "P-43m", "property": "pair of antisites", "of": {"defect": "Be and Zn on each other's sites", "charge": 0}, "method": {"name": "r²SCAN supercell, relaxed in a fixed cell", "program": "dft", "known_error": "It wasn't checked against measurement; in our tests larger cells changed it by up to 0.52 eV, and may change it by more where the two atoms aren't neighbours or leave their sites."}, "notes": ["Two nearby atoms of unlike elements, from among Be and Zn, were exchanged in a supercell of 64 atoms that repeats every 10.6 Å, and all atoms were relaxed in the fixed cell.", "Only the neutral defect was calculated, though in a crystal with a gap a charged one may cost less.", "The remaining notes are on the crystal's structure and ground state.", "The gap in r²SCAN is typically 20 to 30% too narrow, by our tests."], "structure": {"cell": {"a": 5.293}, "sites": [["Zn", "1a", 0, 0, 0], ["Be", "3c", 0, 0.5, 0.5], ["Se", "4e", 0.2618, 0.2618, 0.2618]], "relaxed_in": "r²SCAN", "starting_structure": "a calculated one, made by putting other elements into a structure from the Materials Project or the Crystallography Open Database and relaxing it with the learned potential PET-OMat"}, "values": {"energy_to_exchange_two_nearby_atoms_eV": -0.13}, "ground_state": {"method": "r²SCAN", "program": "dft", "energy_above_hull_meV_per_atom": 25, "magnetic_order": "none"}, "notes_on_the_results": {"notes": ["The pair is Be–Zn (3.74 Å), whose exchange takes −0.13 eV. Since that is below zero, the crystal is lower with some atoms exchanged than in this order.", "The mean distance to the atoms that were nearest to each site goes from 2.26 to 2.42 Å with Zn on Be's site (4 Se) and from 2.40 to 2.25 Å with Be on Zn's site (4 Se).", "The crystal's gap in r²SCAN is 3.17 eV, and the swap leaves no level deep in it, and no free electrons or holes.", "A learned potential (PET-OMat) gave DFT its first guess, and found no other low minimum by pushing the atoms around this pair, leaving aside any in which it goes back."]}, "run_times": {"this_property": ["The learned potential PET-OMat, relaxations of a supercell with an antisite pair (64 atoms, 1 defect position): 20 s on 16 vCPUs (Intel Xeon).", "r²SCAN relaxation in a fixed cell, 2 runs (64 atoms, 4 k-points, 4 steps): 16 to 17 s each on 16 vCPUs (Intel Xeon).", "r²SCAN single point, 3 runs (64 atoms): from 31 s (4 k-points, spin-polarised) to 71 s (3×3×3 k-mesh) on 16 vCPUs (Intel Xeon), summing to 2.4 min.", "r²SCAN single point, 2 runs (8 atoms): 6 s (32 k-points) and 9 s (6×6×6 k-mesh) on 4 vCPUs (Intel Xeon 6975P-C).", "Together these used 53 vCPU-minutes.", "Its runs, timed or not, include those on the perfect crystal."]}}